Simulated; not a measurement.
{"formula": "Sc2TeO6", "space_group": "P4_2/mnm", "property": "point defect", "of": {"defect": "interstitial Sc"}, "method": {"name": "DD-RSH-CAM supercell at one k-point, with the atoms held where r²SCAN left them after a search in PBEsol, and corrected for its size", "program": "VASP 6.6.1, with our DFT code for the band gap and the permittivities, and pydefect 0.10.1 for the correction"}, "notes": ["Charges from +3 to −1 were calculated, in a supercell of 72 atoms whose images lie 9.5 Å apart. There, at one mean-value k-point, away from Γ, VASP relaxed twelve defect structures with PBEsol, and then, with r²SCAN, the best at each charge that the defect held. A relaxation stops, often at its first step in the second functional, once it is predicted to gain under 4 meV more in the first or 8 meV in the second, and that gain is counted. One that runs out of steps may have up to 50 meV left. The size correction (after Kumagai and Oba) uses a static permittivity of 14.7 to 15.6 by axis.", "Where Sc has a partly filled d or f shell, its levels are less sure, since its structures and spins come from semilocal functionals, and a hybrid too can misplace such a shell.", "Only its likeliest places were calculated, so a lower one may have been missed. Only the nearest neighbours are listed, so longer bonds may be left out.", "In our tests on nine oxides of Zn, Cd or main-group metals, DD-RSH-CAM's gap was always wider than the measured one, by 0.7 eV on average. So this gap may be too wide, and levels may lie nearer one edge or both than is given.", "The remaining notes are on the crystal's structure and ground state.", "The gap in r²SCAN is typically 20 to 30% too narrow, by our tests."], "caution": "Some of these results are doubtful; see the notes after them.", "values": {"host_band_gap_eV": 5.95, "stable_charges": [3, 1, -1], "transition_levels": [{"charges": "+3/+1", "above_valence_band_eV": 3.28, "below_conduction_band_eV": 2.67}, {"charges": "+1/-1", "above_valence_band_eV": 4.03, "below_conduction_band_eV": 1.92}]}, "structure": {"cell": {"a": 4.739, "c": 9.46}, "sites": [["Sc", "4e", 0, 0, 0.3351], ["Te", "2a", 0, 0, 0], ["O", "4f", 0.2889, 0.2889, 0], ["O", "8j", 0.3117, 0.3117, 0.3463]], "relaxed_in": "r²SCAN", "starting_structure": "a calculated one from the Alexandria database"}, "ground_state": {"method": "r²SCAN", "program": "our DFT code", "energy_above_hull_meV_per_atom": 11, "magnetic_order": "none"}, "notes_on_the_results": {"notes": ["VASP then ran DD-RSH-CAM on five of the defect's structures and on the perfect cell, with the atoms held. Those are the states that were stable in r²SCAN or might become so, with any other spin that lay lowest in PBEsol but that neither of the two could hold, and the hybrid hasn't tested any other charge. The valence-band top is the perfect cell's highest level, moved by r²SCAN's step from its k-point to the true top, and the gap of 6.0 eV is DD-RSH-CAM's by our DFT code. These values leave out spin–orbit coupling, which hardly changes the ground state's gap. DD-RSH-CAM's share of exact exchange falls from 100% at short range to 24% at long range, which is the inverse of the crystal's electronic permittivity, and is half way between at 0.3 Å.", "As the Fermi level rises through the gap, the defect's charge goes from +3 to +1, then −1. (+3/+1) lies 3.28 eV above the valence-band top and 2.67 eV below the conduction-band bottom. It takes more than one electron at once (negative U), and there the charge +2 lies 0.65 eV higher. (+1/−1) lies 4.03 eV above the valence-band top and 1.92 eV below the conduction-band bottom. It takes more than one electron at once (negative U), and there the charge 0 lies 0.63 eV higher.", "Counting from the valence-band top, the study from r²SCAN's energies, in HSE06's gap of 4.3 eV, has (+3/+1) at 2.45 eV; (+1/−1) at 2.77 eV. That puts (+3/+1) 1.90 eV and (+1/−1) 1.57 eV below HSE06's conduction-band bottom.", "At a charge of +3, it has 6 O at 2.00 to 2.23 Å. At a charge of +1, it has 6 O at 1.95 to 2.30 Å. At a charge of −1, it has 6 O at 2.02 to 2.26 Å.", "At a charge of +1, DD-RSH-CAM leaves a force of 1.0 eV/Å, net of any in the perfect cell, on an atom, so that state might gain up to some tenths of an eV by relaxing.", "The remaining notes are on the crystal's structure and ground state.", "The crystal lies 11 meV per atom above another structure of this formula, one from the Materials Project in space group P321."], "on_the_method": {"known_error": "This sort of defect wasn't checked systematically, but donors' levels deeper than 0.1 eV were 0.4 eV from measured ones on average, and anion vacancies' 0.2 eV."}}, "run_times": {"this_property": ["Our DFT code, r²SCAN DFPT permittivity and Born charges with their ground state (18 atoms, 75 k-points, further k-points of its own for the field's response): 22 s on 16 vCPUs (Intel Xeon).", "Our DFT code, RPA@r²SCAN dielectric matrix at one q-point with its ground state (18 atoms, 4 k-points, 886 empty bands, 150 eV screening cutoff): 30 s on 16 vCPUs (Intel Xeon).", "Our DFT code, DD-RSH-CAM single point (18 atoms, 32 k-points): 41 s on 16 vCPUs (AMD EPYC).", "Our DFT code, DD-RSH-CAM's screened stand-in single point with band energies (18 atoms, 32 k-points, bands at 1 k-point): 49 s on 16 vCPUs (Intel Xeon).", "Our DFT code, r²SCAN single point (18 atoms, 75 k-points): 12 s on 4 vCPUs (Intel Xeon).", "Our DFT code, HSE06 single point with band energies (18 atoms, 32 k-points, bands at 1 k-point): 21 s on 16 vCPUs (AMD EPYC).", "Our DFT code, r²SCAN single point with band energies (18 atoms, 108 k-points, bands at 4 k-points): 21 s on 4 vCPUs (Intel Xeon).", "Our DFT code, r²SCAN DFPT Γ-point phonons, permittivity and Born charges with their ground state (18 atoms, 75 k-points, further k-points of its own for the field's response): 21 s on 16 vCPUs (AMD EPYC).", "pydefect, finite-size charge corrections, 18 runs: 1 to 3 s each on 4 vCPUs (AMD EPYC), summing to 42 s.", "Its runs, timed or not, include those on the perfect crystal, and the semilocal search for the defect's structures."]}}